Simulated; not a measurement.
{"formula": "CsTlGa2Cl8", "space_group": "R-3", "property": "electric field gradients and quadrupole couplings", "method": {"name": "r²SCAN+rVV10", "program": "dft", "known_error": "In our tests on 74 crystals, 83 quadrupole couplings of various elements lay typically 10% from the measured ones, and within 25% four times in five, though small ones can be far off."}, "notes": ["The gradients are for atoms at rest. Vzz is the tensor's principal value of largest size. A coupling is the size of eQVzz/h, for the isotope's tabulated quadrupole moment Q (Stone, IAEA, INDC(NDS)-0833, 2021). A site's number counts its element's sites in the structure's order.", "Spin–orbit coupling is left out, which can move the gradients at and beside Tl. In our tests it moved some heavy elements' by next to nothing, and Bi's in Bi₂Se₃ by over half.", "We haven't compared a gradient at Tl with measurement, so the known error doesn't cover it.", "The remaining notes are on the crystal's structure and ground state.", "Without spin–orbit coupling, the gap in r²SCAN+rVV10 of a halide of Tl or Pb is typically about 10% too narrow.", "With spin–orbit coupling a gap in r²SCAN+rVV10 is usually too narrow, so it needn't be nearer the real one than the gap without."], "values": {"sites": {"Cs": {"Vzz_1e21_V_per_m2": -4.9, "asymmetry": 0.0, "isotope": "133Cs", "quadrupole_coupling_size_MHz": 0.407, "highest_NQR_line_MHz": 0.087}, "Tl": {"Vzz_1e21_V_per_m2": 0.75, "asymmetry": 0.0}, "Ga": {"Vzz_1e21_V_per_m2": -0.46, "asymmetry": 0.0, "isotope": "69Ga", "quadrupole_coupling_size_MHz": 1.92, "highest_NQR_line_MHz": 0.96}, "Cl1": {"Vzz_1e21_V_per_m2": 17.2, "asymmetry": 0.0, "Vzz_axis": "along c (towards a neighbouring Ga)", "isotope": "35Cl", "quadrupole_coupling_size_MHz": 33.9, "highest_NQR_line_MHz": 16.9}, "Cl2": {"Vzz_1e21_V_per_m2": 16.4, "asymmetry": 0.18, "Vzz_axis": "towards a neighbouring Ga", "isotope": "35Cl", "quadrupole_coupling_size_MHz": 32.4, "highest_NQR_line_MHz": 16.3}}}, "structure": {"cell": {"a": 6.714, "c": 27.928}, "sites": [["Cs", "3a", 0, 0, 0], ["Tl", "3b", 0, 0, 0.5], ["Ga", "6c", 0, 0, 0.2564], ["Cl", "6c", 0, 0, 0.3345], ["Cl", "18f", -0.0005, 0.399, 0.4367]], "relaxed_in": "r²SCAN+rVV10", "starting_structure": "a calculated one from the Alexandria database"}, "ground_state": {"method": "r²SCAN+rVV10", "program": "dft", "energy_above_hull_meV_per_atom": 7, "magnetic_order": "none"}, "notes_on_the_results": {"notes": ["By Löwdin's projections, Cl1's p orbital along the axis of Vzz holds 1.62 electrons, and the two across it 1.89 each on average; Cl2's p orbital along the axis of Vzz holds 1.61 electrons, and the two across it 1.88 each on average. These counts move charge from anions to cations, so they compare only between sites with like neighbours, and to about 0.03 electron. In our tests such counts followed large changes of a gradient, but not always those of about 10%."]}, "run_times": {"this_property": ["r²SCAN+rVV10 single point with electric field gradients (12 atoms, 108 k-points): 35 s on 4 vCPUs (Intel Xeon).", "r²SCAN+rVV10 single point (12 atoms, 108 k-points): 39 s on 4 vCPUs (Intel Xeon).", "Together these used 4.9 vCPU-minutes."]}}